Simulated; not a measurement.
{"formula": "LiTaO3", "space_group": "R3c", "property": "a dopant's or impurity's charge states, levels and formation energy", "of": {"defect": "B on Li's site"}, "series": ["Guests on Li's site in LiTaO3 (R3c)", "B on Li's site in different crystals"], "results": {"r²SCAN": {"method": {"name": "r²SCAN supercell at one k-point, searched from several starting structures in PBEsol, corrected for its size, and set against HSE06's band edges, with the energies of the states that are stable or nearly so from a larger supercell of 190 atoms", "program": "VASP 6.6.1 for the supercells and the alignment of the band edges, and our DFT code for the host's permittivities, gap in HSE06 and competing phases, with our own scripts for the search, the relaxations and the size correction", "known_error": "As it's run here, against 16 measured levels of s and p elements on a site (12 in Si or Ge), this method was 0.09 eV off on average, or 7% of the gap (34% at worst), where guessing mid-gap is 31% off. That passed our mark. It gave no value for 2 more. The tests of the method as it's run here weren't blind: the calculation, and our rules for which values count, were refined after results on those cases had been seen, though nothing was fitted to them. Formation energies were checked only for 8 interstitial 3d metals in Si, and were 0.43 eV (16%) from measured ones on average, and mostly too low.", "formation_energies": "They are VASP's, all lowered by 0.02 eV, which is our DFT code's difference from it on single points at a charge of +2, each with its own elements. That is because VASP's PAW files here are lighter."}, "values": {"host_band_gap_in_HSE06_eV": 5.44, "stable_charges": null, "transition_levels": [{"charges": "+2/+1", "above_valence_band_eV": null, "below_conduction_band_eV": null}, {"charges": "+1/0", "above_valence_band_eV": null, "below_conduction_band_eV": null}], "formation_energy_with_fermi_level_at_valence_band_top_eV": {"+2": -6.34, "+1": null, "0": 3.63}, "formation_energy_with_fermi_level_in_mid_gap_eV": -0.91, "growth_for_these_energies": {"favours_the_defect": "most", "chemical_potentials_from_elements_at_0_K_eV": {"B": -0.62, "Li": -1.74}, "in_equilibrium_with": ["solid TaB from the Materials Project", "solid TaBO₄ from the Materials Project"]}, "unpaired_electrons": {"+2": 0, "+1": 1, "0": 0}}, "bader_charges": {"method": "Bader's partition of r²SCAN's density in our DFT code, on VASP's structures and spins, in units of e. They are usually much smaller than formal charges.", "by_the_cell's_charge": {"+2": {"guest": 2.42, "atom_that_it_replaces": 0.91, "nearest_neighbours": [{"element": "O", "count": 3, "mean_charge": -1.52, "in_the_perfect_crystal": -1.32}]}, "0": {"guest": 1.71, "atom_that_it_replaces": 0.91, "nearest_neighbours": [{"element": "O", "count": 3, "mean_charge": -1.41, "in_the_perfect_crystal": -1.32}]}}}, "second_code": {"method": "Our DFT code repeated the stable states in r²SCAN as single points on VASP's structures and spins, with its own PAW files and its own energies of the elements. It then searched each for a lower electronic state, with the spin free and the atoms held. The structures, the band edges, any change in a larger supercell and any hydrogen-like estimate are taken from the first calculation, so those aren't checked. For a localised carrier only the closed shell at its structure was repeated, since its energy is taken from that.", "formation_energy_from_the_elements_in_mid_gap": {"VASP_eV": 0.23, "dft_eV": 0.21, "difference_as_percent": -9.1}, "search_by_charge": {"+2": "It found no state more than 0.05 eV lower.", "0": "It found no state more than 0.05 eV lower."}}}, "HSE06": {"method": {"name": "HSE06 supercell at one k-point, with the atoms relaxed from where r²SCAN left them after a search in PBEsol, and corrected for its size, with r²SCAN's changes of energy in a larger supercell of 190 atoms", "program": "Our DFT code, after the semilocal runs in VASP 6.6.1, with our own scripts for the search, the relaxations and the size correction", "known_error": "As it's run here, against 18 measured levels of s and p elements on a site (13 in Si or Ge), this method was 0.08 eV off on average, or 9% of the gap (36% at worst), and mostly too high, where guessing mid-gap is 32% off. That passed our mark. The tests of the method as it's run here weren't blind: the calculation, and our rules for which values count, were refined after results on those cases had been seen, though nothing was fitted to them."}, "values": {"host_band_gap_eV": 5.43, "stable_charges": [2, 0], "further_charges_may_be_stable": true, "transition_levels": [{"charges": "+2/0", "above_valence_band_eV": 4.96, "below_conduction_band_eV": 0.46}]}}, "DD-RSH-CAM": {"method": {"name": "DD-RSH-CAM supercell at one k-point, with the atoms relaxed from where r²SCAN left them after a search in PBEsol, and corrected for its size, with r²SCAN's changes of energy in a larger supercell of 190 atoms", "program": "Our DFT code, after the semilocal runs in VASP 6.6.1, with our own scripts for the search, the relaxations and the size correction", "known_error": "As it's run here, against 16 measured levels of s and p elements on a site (13 in Si or Ge), this method was 0.10 eV off on average, or 10% of the gap (42% at worst), and mostly too high, where guessing mid-gap is 31% off. That passed our mark. It gave no value for 2 more. The tests of the method as it's run here weren't blind: the calculation, and our rules for which values count, were refined after results on those cases had been seen, though nothing was fitted to them."}, "values": {"host_band_gap_eV": 6.54, "stable_charges": [2, 1, 0], "further_charges_may_be_stable": true, "transition_levels": [{"charges": "+2/+1", "above_valence_band_eV": 5.69, "below_conduction_band_eV": 0.85}, {"charges": "+1/0", "above_valence_band_eV": 5.74, "below_conduction_band_eV": 0.8}], "capture_of_a_carrier": {"charge_before": 1, "captures": "hole", "zero_phonon_line_eV": 5.69, "relaxation_energy_eV": 0.89, "mean_phonon_energy_meV": 93, "huang_rhys_factor": 9.6, "classical_barrier_to_nonradiative_capture_eV": 6.45, "emission_peak_if_radiative_eV": 4.79, "emission_width_at_300_K_eV": 0.7}}}}, "agreement": "The functionals HSE06 and DD-RSH-CAM agree that this defect can turn positive (a donor level), but not on its charges: in HSE06 it is stable at a charge of +2 and 0; in DD-RSH-CAM at +2, +1 and 0. A level counts here however deep it is, and needn't dope the crystal. Further charges may be stable in each. The defect has no settled list of charges in r²SCAN. No level has a value in two of them. Levels that aren't settled in r²SCAN are left out of this comparison, and may differ more. These results aren't independent: the hybrids start from r²SCAN's structures and spins, or from each other's, and try no other charge, and r²SCAN takes HSE06's band edges.", "formation_energy_from_the_elements_in_mid_gap": {"about": "The guest comes from its element at 0 K, and any atom that it replaces returns to its own, so no compound limits their chemical potentials. The Fermi level is in the middle of HSE06's gap, and each method has its own lowest charge there. The elements have r²SCAN's structures and magnetic orders in each method, but for weak moments and moves worth under 0.05 eV, and any change that r²SCAN found in a larger supercell is added in each. Unless it's noted otherwise, the r²SCAN and rev-vdW-DF2 values are VASP's, shifted by our DFT code's difference from it on single points in r²SCAN. The HSE06 value comes from the same code and supercells as its levels, with no dispersion forces. The rev-vdW-DF2 value comes from single points in VASP on r²SCAN's structures and spins, at each charge within 0.5 eV of the lowest in r²SCAN. HSE06's and rev-vdW-DF2's formation energies haven't been checked against measurements.", "r²SCAN": {"program": "VASP, shifted towards our DFT code", "charge": 2, "energy_eV": 0.21}, "HSE06": {"program": "our DFT code", "charge": 2, "energy_eV": 0.09, "by_charge_with_fermi_level_at_valence_band_top_eV": {"+2": -5.33, "0": 4.59}}, "rev-vdW-DF2": {"program": "VASP, shifted towards our DFT code", "charge": 2, "energy_eV": 0.19}, "agreement": {"on_the_sign": "too near zero to tell", "spread_eV": 0.12, "spread_as_percent_of_the_mean_size": 73}}, "explaining_quantities": {"about": "These are for the first supercell, and the charges that came out stable, except those whose energy is only an estimate. Each functional relaxes from the last one's structure, and stops once it's predicted to gain under 8 meV more (16 in r²SCAN, after its first step), so distances may be a few hundredths of an Å off its own minimum, or still the last one's. One k-point can split bonds that should be equal, by as much as 6% for a soft centre in a narrow gap, and so a splitting of that size doesn't show a real distortion. A guest's move off its site may be false too. Orbitals are Kohn–Sham ones at the supercell's one k-point, which misses the band edges, and count from that functional's own valence-band top with no correction for the cell's charge, so they aren't transition levels. The nearest atoms needn't all be bonded.", "host_band_edges_on_r²SCAN's_structure_with_the_mean_potentials_aligned": {"r²SCAN": {"valence_band_top_eV": 0.0, "conduction_band_bottom_eV": 4.33}, "HSE06": {"valence_band_top_eV": -0.72, "conduction_band_bottom_eV": 4.71}}, "host_static_permittivity_in_r²SCAN_principal_values": [34.2, 39.5, 39.5], "r²SCAN": {"moments_and_shares": "within VASP's atomic spheres", "nearest_atoms_of_the_replaced_atom_Å": {"O": [2.03, 2.03, 2.03, 2.27, 2.28, 2.28]}, "by_charge": {"+2": {"is_settled": false, "nearest_atoms_Å": {"O": [1.41, 1.41, 1.42, 2.89, 2.9, 2.9]}, "guest_off_its_site_Å": 0.63, "largest_move_of_a_host_atom_Å": 0.52, "the_cell's_moment_μB": 0, "highest_filled_orbital": {"eV": 0.02, "percent_on_the_guest": 0}, "lowest_empty_orbital": {"eV": 4.32, "percent_on_the_guest": 1}}, "+1": {"is_settled": false, "nearest_atoms_Å": {"O": [1.4, 1.42, 1.42, 2.88, 2.88, 2.91]}, "guest_off_its_site_Å": 0.63, "largest_move_of_a_host_atom_Å": 0.53, "percent_of_the_trapped_carrier_on_the_guest": 1}, "0": {"is_settled": false, "nearest_atoms_Å": {"O": [1.48, 1.48, 1.48, 2.72, 2.72], "Ta": [2.33]}, "guest_off_its_site_Å": 2.02, "largest_move_of_a_host_atom_Å": 1.36, "the_cell's_moment_μB": 0, "highest_filled_orbital": {"eV": 2.83, "percent_on_the_guest": 18}, "lowest_empty_orbital": {"eV": 4.43, "percent_on_the_guest": 0}}}}, "HSE06": {"moments_and_shares": "Hirshfeld's and Voronoi's, in our DFT code", "nearest_atoms_of_the_replaced_atom_Å": {"O": [2.04, 2.04, 2.05, 2.28, 2.28, 2.29]}, "by_charge": {"+2": {"nearest_atoms_Å": {"O": [1.41, 1.41, 1.41, 2.9, 2.91, 2.91]}, "guest_off_its_site_Å": 0.62, "largest_move_of_a_host_atom_Å": 0.54, "the_cell's_moment_μB": 0, "highest_filled_orbital": {"eV": 0.0, "percent_on_the_guest": 0}, "lowest_empty_orbital": {"eV": 5.45, "percent_on_the_guest": 1}}, "0": {"nearest_atoms_Å": {"O": [1.47, 1.48, 1.48, 2.73, 2.73], "Ta": [2.33]}, "guest_off_its_site_Å": 2.02, "largest_move_of_a_host_atom_Å": 1.35, "the_cell's_moment_μB": 0, "highest_filled_orbital": {"eV": 3.18, "percent_on_the_guest": 28}, "lowest_empty_orbital": {"eV": 5.6, "percent_on_the_guest": 0}}}}, "DD-RSH-CAM": {"moments_and_shares": "Hirshfeld's and Voronoi's, in our DFT code", "nearest_atoms_of_the_replaced_atom_Å": {"O": [2.06, 2.06, 2.06, 2.28, 2.29, 2.3]}, "by_charge": {"+2": {"nearest_atoms_Å": {"O": [1.4, 1.4, 1.4, 2.9, 2.91, 2.91]}, "guest_off_its_site_Å": 0.61, "largest_move_of_a_host_atom_Å": 0.56, "the_cell's_moment_μB": 0, "highest_filled_orbital": {"eV": 0.01, "percent_on_the_guest": 0}, "lowest_empty_orbital": {"eV": 6.59, "percent_on_the_guest": 1}}, "+1": {"nearest_atoms_Å": {"O": [1.39, 1.4, 1.4, 2.88, 2.9, 2.91]}, "guest_off_its_site_Å": 0.6, "largest_move_of_a_host_atom_Å": 0.6, "the_cell's_moment_μB": 1, "moment_on_the_guest_μB": 0.01, "highest_filled_orbital": {"eV": 4.75, "percent_on_the_guest": 1}, "lowest_empty_orbital": {"eV": 6.6, "percent_on_the_guest": 0}}, "0": {"nearest_atoms_Å": {"O": [1.46, 1.46, 1.47, 2.78, 2.78], "Ta": [2.35]}, "guest_off_its_site_Å": 1.99, "largest_move_of_a_host_atom_Å": 1.32, "the_cell's_moment_μB": 0, "highest_filled_orbital": {"eV": 3.49, "percent_on_the_guest": 27}, "lowest_empty_orbital": {"eV": 6.72, "percent_on_the_guest": 0}}}}}, "structure": {"host": {"relaxed_in": "r²SCAN", "relaxed_by": "our DFT code", "cell": {"a": 5.137, "c": 13.801}, "sites": [["Li", "6a", 0, 0, 0], ["Ta", "6a", 0, 0, 0.2171], ["O", "18b", 0.0471, 0.3436, 0.286]], "starting_structure": "a measured one from the Crystallography Open Database"}, "defect_in_r²SCAN": {"supercell_vectors_Å": [[5.137, -8.898, 0.0], [-5.137, -8.898, 0.0], [-5.137, -2.966, -9.201]], "the_16_nearest_atoms_from_the_guest_by_charge_Å": {"+2, not settled": [["O", -0.69, 1.23, -0.02], ["O", 1.41, -0.02, -0.02], ["O", -0.73, -1.22, -0.02], ["O", 0.66, -1.47, 2.4], ["O", 0.95, 1.31, 2.4], ["O", -1.61, 0.16, 2.4], ["O", 1.0, -1.33, -2.39], ["O", 0.65, 1.53, -2.39], ["O", -1.65, -0.2, -2.4], ["Ta", 0.06, 2.98, -1.06], ["Ta", -2.61, -1.44, -1.06], ["Ta", 2.55, -1.55, -1.06], ["O", -3.19, 0.07, -0.04], ["O", 1.65, 2.73, -0.02], ["O", 1.54, -2.8, -0.03], ["Ta", 2.53, 1.51, 1.36]], "+1, not settled": [["O", -0.7, 1.21, 0.01], ["O", 1.42, -0.01, -0.02], ["O", -0.72, -1.23, -0.02], ["O", 0.63, 1.5, -2.37], ["O", 0.67, -1.46, 2.39], ["O", 0.95, 1.33, 2.4], ["O", -1.62, 0.18, 2.42], ["O", -1.66, -0.19, -2.4], ["O", 1.01, -1.33, -2.4], ["Ta", -2.6, -1.41, -1.08], ["Ta", 0.05, 2.96, -1.06], ["Ta", 2.55, -1.53, -1.06], ["O", 1.55, -2.79, -0.02], ["O", -3.19, 0.1, -0.04], ["O", 1.65, 2.75, -0.01], ["Ta", -2.55, 1.45, 1.33]], "0, not settled": [["O", 0.85, 1.12, -0.45], ["O", -1.41, 0.17, -0.44], ["O", 0.55, -1.31, -0.44], ["Ta", 0.0, -0.01, 2.33], ["O", -1.07, -1.53, 1.98], ["O", -0.8, 1.68, 1.99], ["O", 1.86, -0.15, 1.98], ["Li", -0.02, 2.8, 0.33], ["Li", -2.42, -1.42, 0.34], ["Li", 2.43, -1.4, 0.33], ["Ta", 2.5, 1.43, -1.34], ["Ta", -0.01, -2.89, -1.34], ["Ta", -2.5, 1.44, -1.33], ["O", -1.05, 1.72, -2.72], ["O", -0.98, -1.78, -2.72], ["O", 2.02, 0.04, -2.72]]}}}, "notes": {"on all the methods": ["Charges from +2 to 0 were calculated, in a supercell of 80 atoms whose images lie 10.3 Å apart. There, at one mean-value k-point, away from Γ, VASP relaxed 40 defect structures with PBEsol, and then, with r²SCAN, the best at each charge that the defect held. A relaxation stops, often at its first step in the second functional, once it is predicted to gain under 4 meV more in the first or 8 meV in the second (16 after its first step), and that gain is counted. One that runs out of steps may have up to 50 meV left. The size correction (after Kumagai and Oba) uses a static permittivity of 34 to 39 by axis. Of the structures in PBEsol, 24 began from random distortions, at charges of +2 and 0, and seven of these came to no usable end. Where PBEsol left other forms near the best there, the lowest few were relaxed in r²SCAN too. Last, one in PBEsol began from the best structure of a nearby charge. That stage found no clearly lower state that is counted.", "At a charge of +2 and +1 at least one starting structure didn't settle, or moved atoms too far out for this cell, and is left out. No run was made at a negative charge, since the search stops where PBEsol shows no level of the defect's own for more electrons, so such a state isn't ruled out.", "At a charge of 0 it has moved so far that it is really an interstitial beside a vacancy.", "Only the nearest neighbours are listed, so longer bonds may be left out.", "Every value leaves out spin–orbit coupling, which in r²SCAN narrows the host's gap by 0.12 eV (3%).", "The host was relaxed with its symmetry kept. On a coarser k-mesh that both codes took, VASP's gap with the supercell's PAW files differs from our DFT code's in HSE06 by −0.098 eV (−1.8%), and in DD-RSH-CAM by −0.198 eV (−3.0%). The conduction-band bottom is set by our DFT code's gap, so depths below it from VASP's cells would change by as much against VASP's own.", "DD-RSH-CAM's share of exact exchange comes from the electronic permittivity in r²SCAN, and wasn't made self-consistent. Fitted to the screening in the random-phase approximation on r²SCAN's bands, its inverse range is 1.42 Å⁻¹.", "The search can still miss a lower structure. In 91 settled defects of a random sample, twelve further random starting structures at each charge that they held lowered the least energy at some Fermi level by over 0.1 eV in 11, in r²SCAN's first supercell. The median of those falls was 0.4 eV (17% of the gap), and the largest 1.9 eV. Counting unstable charges too, 27 of 424 states fell by over 0.1 eV. This record's values include no such further random structures.", "To scale any error here, 0.1 eV is 1.8% of this crystal's gap in HSE06. The tests and other runs of ours that the methods' notes cite mostly used earlier builds of the programs."], "on r²SCAN": ["Aligned by the mean electrostatic potential, HSE06's valence-band top lies 0.72 eV below r²SCAN's, and its conduction-band bottom 0.38 eV above r²SCAN's, whose gap is 4.33 eV with the supercell's settings. Unless it is said below, a deep level stays put while those edges move, so its depth changes by that edge's shift.", "With r²SCAN, VASP also relaxed the states that are stable or nearly so in a larger supercell, of 190 atoms whose images lie 13.7 Å apart, and corrected them likewise. That changed their energies by +0.03 eV at +2, −0.01 eV at +1 with the electron trapped and −0.04 eV at 0. The results include those changes, while the structures are the first cell's. Any other charge takes the change of the nearest one that was repeated without a trapped carrier. Counting from the valence-band top, the first cell alone gave (+2/+1) at 4.85 eV; (+1/0) unsettled at 5.18 eV. Not all of that is settled.", "The charges' crossing (+2/0) lies 4.99 eV above the valence-band top.", "At a charge of +2, it has 3 O at 1.41 Å, where Li had 6 O at 2.04 to 2.28 Å (of which 3 O are now 2.89 Å away), and lies 0.6 Å off the site. At a charge of 0, it has 3 O at 1.48 Å, where Li had 6 O at 2.04 to 2.28 Å (of which 3 O are now 3.39 Å away), and lies 2.0 Å off the site, and one Ta atom has moved 1.4 Å away from the defect's site. At a charge of +1 the defect has the localised electron. 49% of its orbital is on one Ta, with 20% in all on two more Ta nearby. The first Ta's 6 bonds to O, of 1.91 to 2.17 Å, change by between −0.01 and +0.08 Å.", "The following capture's numbers are only for information, and aren't settled, since the energy of one of its two charges isn't. At a charge of +1 the defect can capture a hole from the valence-band top, which frees 4.81 eV. The atoms then move, by 1.5 amu^½ Å in mass-weighted distance, and give 0.79 eV to phonons, so the emission peaks at 4.02 eV. That relaxation includes its change of +0.14 eV from the first supercell to the larger one in r²SCAN. Of the first supercell's 0.65 eV, 0.40 eV is the correction for the cell's size, mostly for the ions' polarisation beyond it. The motion and its forces are only those within the cell. By the forces that set off that motion, the phonons' mean energy is 88 meV, and so the Huang–Rhys factor is 8.9. That makes the band 0.62 eV wide at half its height in the cold, and 0.64 eV at 300 K. The two states' parabolas cross 5.1 eV up, which is the classical barrier to capture without light. Any error in HSE06's gap passes into these energies.", "At a charge of +1 the electron is loosely trapped. In our tests such ones came out up to 1.1 eV deeper than in HSE06, so that charge's energy and levels aren't settled.", "These numbers aren't settled, and are only for information. The charges that came out stable are +2, +1 and 0. With the Fermi level at the valence-band top, the formation energy came out at −1.53 eV at a charge of +1. A localised carrier's energy is from an orbital of the distorted cell without it, and moves with its band edge from r²SCAN to HSE06. Counted from the valence-band top, the runs put the level (+2/+1) at 4.81 eV and the level (+1/0) at 5.16 eV.", "O₂ is taken as no richer than at 1000 K and 1 bar, and all else is at 0 K. With the Fermi level less than 3.17 eV above the valence-band top its energy is below zero, so it would form until it had pushed the Fermi level back.", "In such a compound of Ta, HSE06's gap may be too wide as well as too narrow, and the levels' depths err with it. The edges' error also passes into the formation energies of charged states, and of those with a shallow or localised carrier.", "The chemical potentials rest on energies at 0 K in r²SCAN, by our DFT code, of the elements, the host and any competing phases, each relaxed within its symmetry and searched for lower magnetic states in small cells. Those phases were picked from lists of known and predicted crystals by earlier calculations and learned potentials' estimates, so one may have been missed. Unmeasured cells that seem to be only the host with a little of the guest weren't counted.", "The formation energy depends only on the difference between the two chemical potentials, and other pairs may give the same."], "on HSE06": ["Our DFT code then relaxed the perfect cell and three of the defect's structures in HSE06, on the same lattice. The perfect cell's atoms moved by up to 0.02 Å, which gained 0.08 eV, and the defect's structures were given the same moves beforehand. The valence-band top and the gap of 5.43 eV are HSE06's by our DFT code for the crystal's own cell, whose atoms were relaxed likewise, but on a k-mesh and with its symmetry kept. That narrowed the gap by 0.01 eV.", "At each structure's end our DFT code searched for a lower electronic state, with the net spin free. The atoms were held in that search, so it can miss a state that is lower only once they have moved. For the states that count it found none more than 0.03 eV lower.", "With r²SCAN, VASP also relaxed the states that are stable or nearly so in a larger supercell, of 190 atoms whose images lie 13.7 Å apart, and corrected them likewise. That changed their energies by +0.03 eV at +2, −0.01 eV at +1 and −0.04 eV at 0. HSE06 wasn't run in that cell, and its energies at those charges are given the same changes. Any other charge takes the change of the nearest one that was repeated without a trapped carrier. Where its own electron is spread and not trapped, that state takes the change of the one without it.", "As the Fermi level rises through the gap, the defect's charge goes from +2 to 0. (+2/0) lies 4.96 eV above the valence-band top and 0.46 eV below the conduction-band bottom. It takes more than one electron at once, but there the charge +1 lies 0.01 eV higher, so near that a negative U isn't shown. No negative state was found to be stable in the gap.", "Counting from the valence-band top, the study from r²SCAN's energies, in HSE06's gap of 5.44 eV on r²SCAN's structure, has (+2/+1) at 4.81 eV; (+1/0) unsettled at 5.16 eV. That study's energy at a charge of +1 isn't plain r²SCAN's, whose self-interaction tends to spread a carrier. The trapped electron's energy is taken from its orbital, as calculated in the same structure without that carrier. Not all of that study's levels are settled.", "At a charge of +2, it has 3 O at 1.41 Å, where Li had 6 O at 2.05 to 2.29 Å (of which 3 O are now 2.91 Å away), and lies 0.6 Å off the site. At a charge of 0, it has 3 O at 1.47 Å, where Li had 6 O at 2.05 to 2.29 Å (of which 3 O are now 3.39 Å away), and lies 2.0 Å off the site, and one Ta atom has moved 1.4 Å away from the defect's site.", "The defect's own relaxation in HSE06 gained 0.04 eV at +2, 0.06 eV at +1 and 0.03 eV at 0. With self-interaction taken out, the study in r²SCAN traps an electron 0.62 eV from the conduction-band bottom, at a charge of +1. Methods can differ by half an eV or more on such a carrier, even on one structure.", "The following capture's numbers are only for information, and aren't settled, since one of its two states isn't counted as stable. At a charge of 0 the defect can capture a hole from the valence-band top, which frees 4.96 eV. The atoms then rearrange, by 20.5 amu^½ Å in mass-weighted distance, and give 2.00 eV to phonons, so the emission peaks at 2.96 eV. Of that relaxation, 0.27 eV is the correction for the cell's size, mostly for the ions' polarisation beyond it. The motion and its forces are only those within the cell. An atom moves by 1.5 Å or more, even to the nearest copy of the final structure. Any error in HSE06's gap passes into these energies. So this capture's relaxation may include a step from one well to another, which one pair of parabolas doesn't describe, and no phonon energy, Huang–Rhys factor, barrier or width is given. This capture is at the level (+1/0), 4.96 eV above the valence-band top and 0.47 eV below the conduction-band bottom. That isn't among the levels above, since the state at a charge of +1 misses being stable by 0.01 eV where it comes nearest. In that state, with one unpaired electron and 56% of the atoms' spin on one Ta, it has 3 O at 1.41 Å, where Li had 6 O at 2.05 to 2.29 Å (of which 3 O are now 2.88 to 2.92 Å away), and lies 0.6 Å off the site.", "In such a compound of Ta, HSE06's gap may be too wide as well as too narrow, and the levels' depths err with it."], "on DD-RSH-CAM": ["Our DFT code then relaxed the perfect cell and three of the defect's structures in DD-RSH-CAM, on the same lattice. The perfect cell's atoms moved by up to 0.04 Å, which gained 0.30 eV, and the defect's structures were given the same moves beforehand. The valence-band top and the gap of 6.54 eV are DD-RSH-CAM's by our DFT code for the crystal's own cell, whose atoms were relaxed likewise, but on a k-mesh and with its symmetry kept. That narrowed the gap by 0.01 eV. DD-RSH-CAM's share of exact exchange falls from 100% at short range to 22% at long range, which is the inverse of the crystal's electronic permittivity, and is half way between at 0.3 Å. Where a band edge is made of d levels whose shell isn't full, DD-RSH-CAM's gap can be far too wide: by 1 to 3 eV in the monoxides from MnO to NiO (Liu et al., 2020, J. Phys.: Condens. Matter 32, 015502). In our tests it is 0.7 eV too wide in TiO₂, whose shell is empty, and in LiCoO₂, whose cobalt has no moment, it is 6.5 eV where HSE06 gives 4.2.", "At each structure's end our DFT code searched for a lower electronic state, with the net spin free. The atoms were held in that search, so it can miss a state that is lower only once they have moved. For the states that count it found none more than 0.03 eV lower.", "With r²SCAN, VASP also relaxed the states that are stable or nearly so in a larger supercell, of 190 atoms whose images lie 13.7 Å apart, and corrected them likewise. That changed their energies by +0.03 eV at +2, −0.01 eV at +1 and −0.04 eV at 0. DD-RSH-CAM wasn't run in that cell, and its energies at those charges are given the same changes. Any other charge takes the change of the nearest one that was repeated without a trapped carrier. Where its own electron is spread and not trapped, that state takes the change of the one without it.", "As the Fermi level rises through the gap, the defect's charge goes from +2 to +1, then 0. (+2/+1) lies 5.69 eV above the valence-band top and 0.85 eV below the conduction-band bottom. (+1/0) lies 5.74 eV above the valence-band top and 0.80 eV below the conduction-band bottom. No negative state was found to be stable in the gap.", "Counting from the valence-band top, the study from r²SCAN's energies, in HSE06's gap of 5.4 eV, has (+2/+1) at 4.81 eV; (+1/0) unsettled at 5.16 eV. That puts (+2/+1) 0.62 eV below HSE06's conduction-band bottom. That study's energy at a charge of +1 isn't plain r²SCAN's, whose self-interaction tends to spread a carrier. The trapped electron's energy is taken from its orbital, as calculated in the same structure without that carrier. Not all of that study's levels are settled.", "At a charge of +2, it has 3 O at 1.40 Å, where Li had 6 O at 2.06 to 2.29 Å (of which 3 O are now 2.91 Å away), and lies 0.6 Å off the site. At a charge of +1, with one unpaired electron and 64% of the atoms' spin on one Ta, it has 3 O at 1.40 Å, where Li had 6 O at 2.06 to 2.29 Å (of which 3 O are now 2.88 to 2.93 Å away), and lies 0.6 Å off the site. At a charge of 0, it has 3 O at 1.46 Å, where Li had 6 O at 2.06 to 2.29 Å (of which 3 O are now 3.38 Å away), and lies 2.0 Å off the site, and one Ta atom has moved 1.3 Å away from the defect's site.", "The defect's own relaxation in DD-RSH-CAM gained 0.15 eV at +2, 0.22 eV at +1 and 0.08 eV at 0. With self-interaction taken out, the study in r²SCAN traps an electron 0.62 eV from the conduction-band bottom, at a charge of +1. Methods can differ by half an eV or more on such a carrier, even on one structure.", "At a charge of +1 the defect can capture a hole from the valence-band top, which frees 5.69 eV. The atoms then move, by 1.9 amu^½ Å in mass-weighted distance, and give 0.89 eV to phonons, so the emission peaks at 4.79 eV. Of that relaxation, 0.34 eV is the correction for the cell's size, mostly for the ions' polarisation beyond it. The motion and its forces are only those within the cell. By the forces that set off that motion, the phonons' mean energy is 93 meV, and so the Huang–Rhys factor is 9.6. That makes the band 0.68 eV wide at half its height in the cold, and 0.70 eV at 300 K. The two states' parabolas cross 6.4 eV up, which is the classical barrier to capture without light. Any error in DD-RSH-CAM's gap passes into these energies. Stiff modes rule the phonons' mean energy, so the Huang–Rhys factor is a lower bound. This hybrid's light, as it's calculated here, wasn't checked against measurement.", "The charge +1 is stable by only 0.02 eV, which is within this method's error, so it may not be stable at all."]}, "run_times": ["HSE06 single point, with a search for lower states, in our DFT code, 2 runs (80 atoms): 491 to 1,212 s each on 8 vCPUs (AMD EPYC, Intel Xeon).", "HSE06 relaxation, with a search for lower states, in our DFT code, 4 runs (80 atoms): 576 to 2,699 s each on 8 vCPUs (AMD EPYC, Intel Xeon).", "HSE06 band edges of the host in our DFT code (10 atoms): 16 s on 16 vCPUs (AMD EPYC).", "HSE06 relaxation of the host's own cell in our DFT code (10 atoms): 72 s on 8 vCPUs (Intel Xeon).", "HSE06 band edges of the host in our DFT code (10 atoms): 183 s on 8 vCPUs (Intel Xeon).", "DD-RSH-CAM single point, with a search for lower states, in our DFT code, 2 runs (80 atoms): 654 to 1,283 s each on 8 vCPUs (Intel Xeon).", "DD-RSH-CAM relaxation, with a search for lower states, in our DFT code, 4 runs (80 atoms): 509 to 2,860 s each on 8 vCPUs (AMD EPYC, Intel Xeon).", "DD-RSH-CAM band edges of the host in our DFT code (10 atoms): 32 s on 16 vCPUs (AMD EPYC).", "DD-RSH-CAM relaxation of the host's own cell in our DFT code (10 atoms): 115 s on 8 vCPUs (AMD EPYC).", "DD-RSH-CAM band edges of the host in our DFT code (10 atoms): 120 s on 8 vCPUs (AMD EPYC).", "HSE06 single point of a reference in our DFT code, 2 runs (1 to 12 atoms): 10 to 20 s each on 8 vCPUs (AMD EPYC).", "r²SCAN single point, with a search for lower states, in our DFT code, 4 runs (80 atoms): 50 to 222 s each on 8 vCPUs (AMD EPYC, Intel Xeon).", "r²SCAN single point of a reference in our DFT code, 2 runs (1 to 12 atoms): 3 to 4 s each on 8 vCPUs (AMD EPYC)."]}